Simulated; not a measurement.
{"formula": "CaNi2(P2O7)2", "space_group": "P1", "property": "altermagnetism and spin splitting", "method": {"name": "r²SCAN+U (U = 2.4 eV on Ni)", "program": "dft", "known_error": "Its classing of a given order agreed with a second analysis for all 137 antiferromagnets in our tests, so it is as sure as the calculated order and structure."}, "notes": ["The remaining notes are on the crystal's structure and ground state.", "In our tests on oxides, the gap in r²SCAN with a U missed measured ones by 0.5 eV on average, and was about as often too wide as too narrow.", "r²SCAN+U can choose the wrong magnetic order, or give one to a crystal that really has none."], "values": {"is_altermagnet": false, "largest_spin_moment_within_a_sphere_μB": 1.8}, "structure": {"cell": {"a": 6.425, "b": 6.544, "c": 6.437, "alpha": 67.09, "beta": 88.53, "gamma": 84.12}, "sites": [["Ca", "1a", -0.0246, 0.0277, -0.0611], ["Ni", "1a", 0.2226, 0.1703, 0.387], ["Ni", "1a", 0.5112, 0.3751, 0.9662], ["P", "1a", 0.0057, 0.5015, 0.9343], ["P", "1a", 0.2468, 0.6386, 0.5059], ["P", "1a", 0.4892, 0.9058, 0.8459], ["P", "1a", 0.7313, 0.0556, 0.4269], ["O", "1a", 0.0703, 0.6469, 0.6802], ["O", "1a", 0.203, 0.4673, 0.4115], ["O", "1a", 0.1925, 0.3204, 0.0369], ["O", "1a", 0.2456, 0.8746, 0.3367], ["O", "1a", 0.2821, 0.0225, 0.7252], ["O", "1a", 0.4522, 0.5336, 0.6364], ["O", "1a", 0.4733, 0.6712, 1.0072], ["O", "1a", 0.5396, 0.2124, 0.3066], ["O", "1a", 0.5853, 0.0596, 0.9371], ["O", "1a", 0.6483, 0.8837, 0.6561], ["O", "1a", 0.8131, 0.922, 0.2889], ["O", "1a", 0.8247, 0.3775, 0.9159], ["O", "1a", 0.909, 0.1571, 0.4892], ["O", "1a", 0.9614, 0.6619, 0.0451]], "relaxed_in": "r²SCAN+U (U = 2.4 eV on Ni)", "starting_structure": "a calculated one from the Materials Project"}, "ground_state": {"method": "r²SCAN+U", "program": "dft", "energy_above_hull_meV_per_atom": 109, "magnetic_order": "antiferromagnetic"}, "notes_on_the_results": {"notes": ["In the calculated order, spins are parallel out to 4.89 Å, and opposed in all of the Ni1–Ni2 pairs at 5.15 Å and in all at 5.26 Å. An element's sites are numbered as they come in the structure. The real crystal's pattern can be another.", "It isn't an altermagnet, since a translation takes one spin's atoms to the other's, which makes the two spins' bands the same at every k-point. None of the orders that were searched is one."]}}